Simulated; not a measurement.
{"formula": "TbNiGa2", "space_group": "Cmcm", "property": "phonon spectrum", "method": {"name": "harmonic phonons by finite displacements in r²SCAN", "program": "Our DFT code for the forces and phonopy 4.13 for the interpolation, with our own scripts for the force constants and sums", "known_error": "In our tests on crystals that r²SCAN makes metals without moments, the entropy at 298 K was typically 2% from the measured one and at worst 13% too low (13 crystals), the highest optical frequency at Γ, without any longitudinal shift, typically 4% and at worst 14% (14), and the zone's boundary wasn't tested."}, "notes": ["The force constants are from frozen waves at 14 distinct wavevectors, on a superlattice that is at least 13 Å across.", "The electrons are smeared by 0.15 eV, which weakens any anomaly that comes from the Fermi surface.", "The sums over the modes are given whether or not the crystal survives to each temperature, and leave out anharmonicity, thermal expansion and the electrons' part.", "The sums also lack the part of the 4f electrons that are held in the core.", "The k-points can move a metal's low modes far: in our tests a denser mesh raised one by half in one metal, and made a large imaginary one real in another.", "An instability that the Fermi surface causes between the calculated wavevectors could be missed, as could a weak one to a uniform strain.", "The Debye temperature is that of a Debye spectrum with the same mean frequency, and can lie far from the usual one, which rests on the sound waves.", "The dispersion's lines are in the reciprocal axes of the conventional cell, and run from Γ up to the wave that doubles the primitive cell. A point with * is interpolated, which is least sure for the lowest branches, and can make a real mode imaginary.", "Wavevectors q are in the reciprocal axes of the conventional cell. After ≡ comes the shortest equivalent one.", "Our tests of these vibrations against measurement had no crystal with a partly filled 4f shell in the core.", "The remaining notes are on the crystal's structure and ground state.", "A real form can lie above another if it is made at high pressure or temperature. DFT can also misrank two forms, as r²SCAN puts rutile above anatase, and hcp Co above bcc.", "Tb is calculated as trivalent, with its 4f electrons held in the core, so their moment and levels are left out. Its PAW file is pslibrary's, regenerated with an added f projector that was set by agreement with VASP."], "structure": {"cell": {"a": 4.066, "b": 10.2, "c": 6.625}, "sites": [["Tb", "4c", 0, 0.0682, 0.25], ["Ni", "4c", 0, 0.7879, 0.25], ["Ga", "8f", 0, 0.3502, 0.055]], "relaxed_in": "r²SCAN", "starting_structure": "a calculated one from the Materials Project"}, "values": {"has_imaginary_modes": false, "highest_frequency_cm-1": 246, "optical_frequencies_at_gamma_cm-1": [86, 87, 103, 107, 118, 131, 132, 140, 141, 148, 149, 166, 169, 169, 176, 214, 218, 220, 224, 232, 233], "frequencies_at_zone_boundary_cm-1": {"q = (0, 0, 1/2)": [58, 58, 76, 76, 96, 96, 112, 112, 118, 118, 124, 124, 158, 158, 166, 166, 181, 181, 197, 197, 228, 228, 240, 240], "q = (1/2, 1/2, 0)": [61, 68, 74, 94, 100, 106, 109, 115, 116, 135, 136, 138, 159, 160, 162, 165, 179, 190, 192, 198, 218, 218, 244, 245], "q = (1, 0, 0) ≡ (0, 1, 0)": [66, 66, 67, 76, 94, 96, 104, 108, 119, 128, 132, 141, 150, 155, 157, 161, 163, 195, 215, 215, 221, 229, 229, 231], "q = (1, 0, 1/2) ≡ (0, 1, 1/2)": [70, 70, 84, 84, 98, 98, 106, 106, 110, 110, 132, 132, 159, 159, 166, 166, 178, 178, 198, 198, 226, 226, 240, 240], "q = (1/2, 1/2, 1/2)": [70, 70, 86, 86, 96, 96, 112, 112, 129, 129, 130, 130, 165, 165, 171, 171, 189, 189, 192, 192, 220, 220, 244, 244]}, "dispersion_cm-1": {"(ζ, 0, 0)": {"ζ = 0": [0, 0, 0, 86, 87, 103, 107, 117, 131, 132, 140, 141, 148, 149, 165, 169, 169, 176, 214, 218, 220, 224, 232, 233], "ζ = 1/4*": [46, 65, 77, 94, 95, 97, 98, 119, 122, 124, 131, 150, 152, 152, 170, 171, 171, 178, 212, 214, 215, 216, 239, 241], "ζ = 1/2": [68, 69, 76, 81, 96, 106, 110, 121, 123, 131, 135, 141, 158, 159, 163, 164, 183, 188, 193, 194, 218, 219, 244, 246], "ζ = 3/4*": [60, 68, 85, 87, 99, 101, 103, 118, 121, 126, 129, 143, 146, 150, 160, 164, 175, 189, 211, 215, 216, 216, 238, 241], "ζ = 1": [66, 66, 67, 76, 94, 96, 104, 108, 119, 128, 132, 141, 150, 155, 157, 161, 163, 195, 215, 215, 221, 229, 229, 231]}, "(0, ζ, 0)": {"ζ = 0": [0, 0, 0, 86, 87, 103, 107, 117, 131, 132, 140, 141, 148, 149, 165, 169, 169, 176, 214, 218, 220, 224, 232, 233], "ζ = 1/4*": [18, 20, 32, 85, 92, 101, 105, 117, 130, 132, 138, 142, 149, 149, 165, 167, 169, 180, 214, 218, 221, 224, 232, 233], "ζ = 1/2": [36, 39, 61, 83, 94, 99, 102, 118, 129, 130, 133, 147, 147, 149, 163, 163, 168, 188, 214, 217, 223, 223, 231, 232], "ζ = 3/4*": [52, 56, 76, 84, 85, 98, 100, 119, 119, 128, 133, 143, 150, 152, 159, 162, 165, 193, 215, 215, 222, 227, 231, 231], "ζ = 1": [66, 66, 67, 76, 94, 96, 104, 108, 119, 128, 132, 141, 150, 155, 157, 161, 163, 195, 215, 215, 221, 229, 229, 231]}, "(0, 0, ζ)": {"ζ = 0": [0, 0, 0, 86, 87, 103, 107, 117, 131, 132, 140, 141, 148, 149, 165, 169, 169, 176, 214, 218, 220, 224, 232, 233], "ζ = 1/8*": [16, 21, 27, 85, 86, 106, 108, 117, 127, 129, 136, 141, 151, 152, 165, 166, 170, 179, 210, 213, 224, 227, 233, 233], "ζ = 1/4*": [32, 42, 52, 79, 88, 109, 111, 116, 118, 124, 129, 138, 155, 158, 159, 167, 172, 183, 201, 208, 225, 231, 234, 236], "ζ = 3/8*": [46, 60, 66, 81, 86, 107, 111, 116, 117, 117, 123, 131, 157, 158, 163, 167, 176, 185, 195, 203, 226, 230, 238, 238], "ζ = 1/2": [58, 58, 76, 76, 96, 96, 112, 112, 118, 118, 124, 124, 158, 158, 166, 166, 181, 181, 197, 197, 228, 228, 240, 240]}}, "density_of_states": {"bin_width_cm-1": 20, "percent_of_modes": [0, 1, 3, 7, 13, 12, 11, 10, 13, 9, 7, 9, 5]}, "mean_frequency_cm-1": 148, "mean_frequency_by_element_cm-1": {"Tb": 105, "Ni": 178, "Ga": 155}, "debye_temperature_of_the_mean_frequency_K": 284, "widest_gap_cm-1": 0, "zero_point_energy_meV_per_atom": 27.5, "vibrational_free_energy_meV_per_atom": {"50 K": 27, "100 K": 23, "200 K": 2, "298 K": -30, "600 K": -172, "1000 K": -420}, "vibrational_entropy_J_per_K_mol_atoms": {"50 K": 3.8, "100 K": 12.6, "200 K": 26.6, "298 K": 35.9, "600 K": 52.9, "1000 K": 65.5}, "isochoric_heat_capacity_J_per_K_mol_atoms": {"50 K": 8.1, "100 K": 17.2, "200 K": 22.5, "298 K": 23.8, "600 K": 24.6, "1000 K": 24.8}, "isochoric_specific_heat_at_298_K_J_per_g_K": 0.266, "mean_on_site_force_constant_N_per_m": {"Tb": 117, "Ni": 117, "Ga": 109}, "rms_displacement_along_one_axis_at_298_K_Å": {"Tb": 0.08, "Ni": 0.081, "Ga": 0.086}, "rms_displacement_along_one_axis_at_0_K_Å": {"Tb": 0.034, "Ni": 0.043, "Ga": 0.043}, "rms_displacement_by_axis_at_298_K_Å": {"Tb": {"a": 0.083, "b": 0.078, "c": 0.079}, "Ni": {"a": 0.074, "b": 0.084, "c": 0.084}, "Ga": {"a": 0.083, "b": 0.1, "c": 0.074}}}, "ground_state": {"method": "r²SCAN", "program": "our DFT code", "energy_above_hull_meV_per_atom": 14, "magnetic_order_without_4f_moments": "none"}, "notes_on_the_results": {"notes": ["The zone's boundary is listed only where a wave doubles the cell. The softest mode there has 48% of its kinetic energy on Tb, 39% on Ga and 13% on Ni, and moves the atoms mostly along b.", "The spectrum has no gap wider than 6 cm⁻¹.", "The remaining notes are on the crystal's structure and ground state.", "The crystal lies 14 meV per atom above another structure of this formula, one built by analogy with a form of SmNiGa₂, in space group Cmmm."]}, "run_times": {"this_property": ["Our DFT code, r²SCAN single point (8 atoms, 768 k-points): 61 s on 4 vCPUs (Intel Xeon).", "Our DFT code, r²SCAN single point, 74 runs: from 26 s (8 atoms, 768 k-points) to 8.2 min (32 atoms, 192 k-points) on 16 vCPUs, summing to 4.3 h.", "phonopy, phonon spectrum and thermal properties from given force constants (8 atoms): 2 s on 4 vCPUs (AMD EPYC).", "phonopy, phonon density of states from given force constants (8 atoms): 2 s on 4 vCPUs (AMD EPYC).", "phonopy, phonon dispersion from given force constants (8 atoms): 2 s on 4 vCPUs (AMD EPYC).", "Together these used 69 vCPU-hours."]}}